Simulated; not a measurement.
{"formula": "VAs2", "space_group": "C2/m", "property": "vacancy", "of": {"defect": "V vacancy", "charge": 0}, "method": {"name": "r²SCAN supercell, relaxed in a fixed cell", "program": "dft", "known_error": "In 25 pure metals the vacancy's energy was 0.3 eV from the measured one on average and up to 1.1 eV off; no alloy or metallic compound was checked, and of magnetic compounds only two oxides, whose O vacancies were 0.3 and 0.9 eV too high."}, "notes": ["It is in a supercell of 54 atoms that repeats every 9.4 Å.", "In the compound the chemical potential of V is at most its element's, and wherever it is lower, the vacancy costs less by as much."], "structure": {"cell": {"a": 9.031, "b": 3.284, "c": 7.473, "beta": 119.94}, "sites": [["V", "4i", 0.1546, 0, 0.1946], ["As", "4i", 0.1475, 0, 0.5345], ["As", "4i", 0.4038, 0, 0.1039]], "relaxed_in": "r²SCAN", "starting_structure": "a calculated one from the Materials Project"}, "values": {"formation_energy_with_its_atom_put_in_its_element_eV": 3.68, "the_same_with_no_atom_moved_eV": 3.89, "element_as": "bcc V (space group Im-3m)", "change_of_net_moment_muB": 0.0}, "ground_state": {"method": "r²SCAN", "program": "dft", "energy_above_hull_meV_per_atom": 7, "magnetic_order": "none"}, "notes_on_the_results": {"notes": ["Relaxing moves the nearest atoms: 8 As by under 0.01 Å on average; 1 V by 0.06 Å inwards.", "A learned potential (PET-OMat) gave DFT its first guess, and found no other low minimum by pushing the atoms around this vacancy."]}, "run_times": {"this_property": ["The learned potential PET-OMat, relaxations of a supercell with a vacancy (53 atoms, 1 defect position): 32 s on 16 vCPUs (AMD EPYC).", "r²SCAN relaxation in a fixed cell, 2 runs (3×3×3 k-mesh): 55 s (53 atoms, 6 steps) and 2.0 min (54 atoms, 4 steps) on 16 vCPUs.", "r²SCAN single point, 5 runs: from 27 s (53 atoms, 3×3×3 k-mesh) to 3.8 min (53 atoms, 180 k-points) on 16 vCPUs, summing to 9.5 min.", "r²SCAN single point (6 atoms, 243 k-points): 20 s on 4 vCPUs (Intel Xeon).", "Together these used 3.5 vCPU-hours.", "Its runs, timed or not, include those on the perfect crystal, but not any shared ones behind its element's energy."]}}